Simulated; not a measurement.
{"formula": "LiCdZn2F8", "space_group": "C2/m", "property": "band gap", "method": {"name": "HSE06, without phonons or spin–orbit coupling", "program": "dft", "known_error": "In our tests HSE06 and r²SCAN disagreed on which magnets are half-metals, as on Co₂MnSi and Co₂FeSi, and we have no test of one spin's gap against measurement."}, "notes": ["HSE06 exaggerates a metal's splitting of the spins, and can make a half-metal of one that really has no such gap, or no moments.", "The calculation keeps the crystal's symmetry, so it could miss a gap that needs orbitals or charges to order, or atoms to pair.", "The remaining notes are on the crystal's structure and ground state.", "Without a U, r²SCAN can turn an insulating oxide or halide with moments into a metal.", "r²SCAN can give a metal moments that are too large, or that the real one lacks, and can choose the wrong order."], "structure": {"cell": {"a": 6.874, "b": 6.593, "c": 6.327, "beta": 91.57}, "sites": [["Li", "2a", 0, 0, 0], ["Cd", "2c", 0, 0, 0.5], ["Zn", "4i", 0.5005, 0, 0.7641], ["F", "4i", 0.3057, 0, 0.0045], ["F", "4i", 0.3202, 0, 0.5091], ["F", "8j", 0.0013, 0.2094, 0.7647]], "relaxed_in": "r²SCAN", "starting_structure": "a calculated one from the Alexandria database"}, "values": {"band_gap_eV": 0.0, "gap_of_one_spin_eV": 6.9, "sizes_of_the_largest_moments_within_atomic_spheres_μB": {"Zn": 0.13, "F": 0.11}}, "ground_state": {"method": "r²SCAN", "program": "dft", "energy_above_hull_meV_per_atom": 34, "band_gap_eV": 0.0, "magnetic_order": "ferromagnetic", "kind_of_order_is_decided_in_this_method": false}, "notes_on_the_results": {"notes": ["It is a half-metal in HSE06: the majority spin has a gap of 6.90 eV, with the Fermi level about 0.7 eV above the gap's lower edge.", "In r²SCAN it is a half-metal too.", "The remaining notes are on the crystal's structure and ground state.", "The ground state's Fermi level lies about 0.4 eV below a gap of about 4.7 eV, with 1 hole between them for every 12 atoms."]}, "run_times": {"this_property": ["HSE06 single point with band energies (12 atoms, 108 k-points, bands at 9 k-points, spin-polarised): 69 s on 16 vCPUs (Intel Xeon)."]}}